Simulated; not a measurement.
{"material": "amorphous Zr₀.₉La₀.₁O₁.₉₅ on 4H-SiC", "family": "amorphous insulators on GaN and silicon carbide", "design": {"channel": "4H-SiC", "host": "Zr", "guest": "La", "share": 0.1, "nitrogen": 0}, "what": "one periodic stack of amorphous Zr₀.₉La₀.₁O₁.₉₅ and 4H-SiC(0001), with two interfaces", "formula": "La4Zr31C120H24O80Si120", "method": "Quenched from the melt with the learned potential PET-MAD, and partly relaxed in r²SCAN with the channel's inner planes held. The barriers use this stack's line-up, HSE06 edges for the channel, and dielectric-dependent PBE0 edges for the vibrating glass. The channel is two mirrored halves, whose backs are capped with hydrogen and face each other across a gap.", "check_against_measurements": {"summary": "Barriers for holes were compared with 18 photoemission values from three groups, mostly of simple oxides on GaN. A change of insulator within one group's values was 0.63 eV off, against 1.03 eV for predicting no change, but among the metal oxides alone it was hardly better than predicting no change. Barriers for electrons failed the same check (1.6 eV off, no better than no change), and oxynitrides, the interface's own dipole and the other properties are unchecked.", "properties": {"barrier for holes": {"bar": "missed, with an error in a change of 0.63 eV, where 0.5 was allowed and predicting no change gives 1.03", "least_change_taken_as_resolved": "0.65 eV"}}, "failed": {"barrier for electrons": "an error in a change of 1.63 eV, against a bar of 0.50 and 1.60 for predicting no change"}}, "known_limit": "Against 12 measured cases on GaN and SiC, ten of this method's conduction edges were within about 0.8 eV, as often high as low. MgO's was about 3 eV too low, and that of an oxide of Al and Ti 1.5 eV too high. So a change in the barrier for electrons between insulators was no better than predicting none.", "caveats": ["By our own rule, a cell is partly crystallised if its cations' strongest Bragg peak is over half a perfect crystal's. Glassy ones have 0.15 to 0.4 of it, and some lie between.", "The hybrid's gaps of these glasses can miss those of real films by about 2 eV either way. Silica's is 9.9 eV against a measured 8.9 (Afanas'ev and Stesmans, 2000), and MgO's barriers on GaN are 2.3 eV for holes and 0.1 for electrons, against a measured 1.2 and 2.8 (Supardan and colleagues, 2019)."], "quench_ps": 13.8, "partly_crystallised": false, "strongest_bragg_peak_of_the_cations": 0.321, "barriers_ev": {"electrons": 0.318, "holes": 2.104}, "r2scan_gap_at_one_k_point_ev": 2.58, "largest_force_left_ev_angstrom": 0.192, "structure_from_learned_potential": {"lattice_angstrom": [[9.228, 5.328, 0.0], [-9.228, 5.328, 0.0], [0.0, 0.0, 45.447]], "sites_fractional": [["Si", 0.9953, 0.5001, 0.6037], ["Si", 0.1629, 0.8344, 0.6035], ["Si", 0.9967, 0.0025, 0.603], ["Si", 0.1642, 0.3355, 0.6025], ["Si", 0.3303, 0.6648, 0.6021], ["Si", 0.331, 0.1683, 0.604], ["Si", 0.4974, 0.4991, 0.6028], ["Si", 0.6621, 0.8334, 0.603], ["Si", 0.4939, 0.9966, 0.6042], ["Si", 0.6642, 0.3338, 0.6036], ["Si", 0.8298, 0.6696, 0.6032], ["Si", 0.8294, 0.1682, 0.6025], ["C", 0.1629, 0.667, 0.5898], ["C", 0.33, 0.0011, 0.59], ["C", 0.1643, 0.1669, 0.5896], ["C", 0.3317, 0.4992, 0.5887], ["C", 0.4975, 0.8334, 0.5889], ["C", 0.4976, 0.3325, 0.5896], ["C", 0.6635, 0.6676, 0.5893], ["C", 0.8302, 0.0003, 0.5895], ["C", 0.6616, 0.166, 0.5898], ["C", 0.8296, 0.5018, 0.5898], ["C", 0.9967, 0.8353, 0.5895], ["C", 0.997, 0.3347, 0.5892], ["Si", 0.1658, 0.6667, 0.5479], ["Si", 0.3329, 0.0003, 0.5481], ["Si", 0.1664, 0.1663, 0.5478], ["Si", 0.3332, 0.4998, 0.5475], ["Si", 0.4998, 0.8336, 0.5476], ["Si", 0.4995, 0.3329, 0.5478], ["Si", 0.6661, 0.6668, 0.5477], ["Si", 0.8328, 0.9998, 0.5477], ["Si", 0.6654, 0.1664, 0.548], ["Si", 0.8326, 0.5003, 0.5479], ["Si", 0.9994, 0.8337, 0.5478], ["Si", 0.9995, 0.3338, 0.5477], ["C", 0.1667, 0.5, 0.5339], ["C", 0.3333, 0.8333, 0.5339], ["C", 0.1667, 1.0, 0.5339], ["C", 0.3333, 0.3333, 0.5339], ["C", 0.5, 0.6667, 0.5339], ["C", 0.5, 0.1667, 0.5339], ["C", 0.6667, 0.5, 0.5339], ["C", 0.8333, 0.8333, 0.5339], ["C", 0.6667, 1.0, 0.5339], ["C", 0.8333, 0.3333, 0.5339], ["C", 0.0, 0.6667, 0.5339], ["C", 0.0, 0.1667, 0.5339], ["Si", 0.1667, 0.5, 0.4922], ["Si", 0.3333, 0.8333, 0.4922], ["Si", 0.1667, 1.0, 0.4922], ["Si", 0.3333, 0.3333, 0.4922], ["Si", 0.5, 0.6667, 0.4922], ["Si", 0.5, 0.1667, 0.4922], ["Si", 0.6667, 0.5, 0.4922], ["Si", 0.8333, 0.8333, 0.4922], ["Si", 0.6667, 1.0, 0.4922], ["Si", 0.8333, 0.3333, 0.4922], ["Si", 0.0, 0.6667, 0.4922], ["Si", 0.0, 0.1667, 0.4922], ["C", 0.1667, 0.6667, 0.4783], ["C", 0.3333, 0.0, 0.4783], ["C", 0.1667, 0.1667, 0.4783], ["C", 0.3333, 0.5, 0.4783], ["C", 0.5, 0.8333, 0.4783], ["C", 0.5, 0.3333, 0.4783], ["C", 0.6667, 0.6667, 0.4783], ["C", 0.8333, 0.0, 0.4783], ["C", 0.6667, 0.1667, 0.4783], ["C", 0.8333, 0.5, 0.4783], ["C", 0.0, 0.8333, 0.4783], ["C", 0.0, 0.3333, 0.4783], ["Si", 0.1667, 0.6667, 0.4368], ["Si", 0.3333, 0.0, 0.4368], ["Si", 0.1667, 0.1667, 0.4368], ["Si", 0.3333, 0.5, 0.4368], ["Si", 0.5, 0.8333, 0.4368], ["Si", 0.5, 0.3333, 0.4368], ["Si", 0.6667, 0.6667, 0.4368], ["Si", 0.8333, 0.0, 0.4368], ["Si", 0.6667, 0.1667, 0.4368], ["Si", 0.8333, 0.5, 0.4368], ["Si", 0.0, 0.8333, 0.4368], ["Si", 0.0, 0.3333, 0.4368], ["C", 1.0, 0.5, 0.4231], ["C", 0.1667, 0.8333, 0.4231], ["C", 0.0, 0.0, 0.4231], ["C", 0.1667, 0.3333, 0.4231], ["C", 0.3333, 0.6667, 0.4231], ["C", 0.3333, 0.1667, 0.4231], ["C", 0.5, 0.5, 0.4231], ["C", 0.6667, 0.8333, 0.4231], ["C", 0.5, 1.0, 0.4231], ["C", 0.6667, 0.3333, 0.4231], ["C", 0.8333, 0.6667, 0.4231], ["C", 0.8333, 0.1667, 0.4231], ["Si", 1.0, 0.5, 0.3814], ["Si", 0.1667, 0.8333, 0.3814], ["Si", 0.0, 0.0, 0.3814], ["Si", 0.1667, 0.3333, 0.3814], ["Si", 0.3333, 0.6667, 0.3814], ["Si", 0.3333, 0.1667, 0.3814], ["Si", 0.5, 0.5, 0.3814], ["Si", 0.6667, 0.8333, 0.3814], ["Si", 0.5, 1.0, 0.3814], ["Si", 0.6667, 0.3333, 0.3814], ["Si", 0.8333, 0.6667, 0.3814], ["Si", 0.8333, 0.1667, 0.3814], ["C", 0.1667, 0.6667, 0.3675], ["C", 0.3333, 0.0, 0.3675], ["C", 0.1667, 0.1667, 0.3675], ["C", 0.3333, 0.5, 0.3675], ["C", 0.5, 0.8333, 0.3675], ["C", 0.5, 0.3333, 0.3675], ["C", 0.6667, 0.6667, 0.3675], ["C", 0.8333, 0.0, 0.3675], ["C", 0.6667, 0.1667, 0.3675], ["C", 0.8333, 0.5, 0.3675], ["C", 0.0, 0.8333, 0.3675], ["C", 0.0, 0.3333, 0.3675], ["H", 0.1667, 0.6667, 0.344], ["H", 0.3333, 0.0, 0.344], ["H", 0.1667, 0.1667, 0.344], ["H", 0.3333, 0.5, 0.344], ["H", 0.5, 0.8333, 0.344], ["H", 0.5, 0.3333, 0.344], ["H", 0.6667, 0.6667, 0.344], ["H", 0.8333, 0.0, 0.344], ["H", 0.6667, 0.1667, 0.344], ["H", 0.8333, 0.5, 0.344], ["H", 0.0, 0.8333, 0.344], ["H", 0.0, 0.3333, 0.344], ["Si", 0.0077, 0.5056, 0.0007], ["Si", 0.1691, 0.8436, 0.0005], ["Si", 0.0009, 0.0086, 0.9994], ["Si", 0.1651, 0.3351, 0.0008], ["Si", 0.3402, 0.6746, 0.9994], ["Si", 0.3339, 0.1707, 0.9985], ["Si", 0.5027, 0.5042, 0.9989], ["Si", 0.6684, 0.8361, 0.0006], ["Si", 0.5045, 0.0073, 0.998], ["Si", 0.6699, 0.3383, 0.9992], ["Si", 0.8367, 0.6698, 0.0005], ["Si", 0.8324, 0.173, 0.002], ["C", 0.1722, 0.6752, 0.0133], ["C", 0.3373, 0.0061, 0.0129], ["C", 0.1685, 0.1705, 0.0138], ["C", 0.335, 0.504, 0.0128], ["C", 0.5029, 0.8399, 0.0133], ["C", 0.5014, 0.3369, 0.0126], ["C", 0.6691, 0.6686, 0.0137], ["C", 0.8344, 0.0046, 0.0138], ["C", 0.6656, 0.1715, 0.0141], ["C", 0.838, 0.5034, 0.0135], ["C", 0.0003, 0.8397, 0.0134], ["C", 0.0019, 0.3381, 0.0149], ["Si", 0.168, 0.6684, 0.0553], ["Si", 0.3345, 0.0012, 0.0549], ["Si", 0.1671, 0.1672, 0.0553], ["Si", 0.3339, 0.5007, 0.055], ["Si", 0.5002, 0.8347, 0.0551], ["Si", 0.5, 0.3337, 0.0548], ["Si", 0.6669, 0.6666, 0.0553], ["Si", 0.8336, 0.0005, 0.0554], ["Si", 0.6657, 0.1673, 0.0554], ["Si", 0.8339, 0.5001, 0.0553], ["Si", 0.9999, 0.8346, 0.0553], ["Si", 0.0004, 0.3343, 0.056], ["C", 0.1667, 0.5, 0.0691], ["C", 0.3333, 0.8333, 0.0691], ["C", 0.1667, 1.0, 0.0691], ["C", 0.3333, 0.3333, 0.0691], ["C", 0.5, 0.6667, 0.0691], ["C", 0.5, 0.1667, 0.0691], ["C", 0.6667, 0.5, 0.0691], ["C", 0.8333, 0.8333, 0.0691], ["C", 0.6667, 1.0, 0.0691], ["C", 0.8333, 0.3333, 0.0691], ["C", 0.0, 0.6667, 0.0691], ["C", 0.0, 0.1667, 0.0691], ["Si", 0.1667, 0.5, 0.1108], ["Si", 0.3333, 0.8333, 0.1108], ["Si", 0.1667, 1.0, 0.1108], ["Si", 0.3333, 0.3333, 0.1108], ["Si", 0.5, 0.6667, 0.1108], ["Si", 0.5, 0.1667, 0.1108], ["Si", 0.6667, 0.5, 0.1108], ["Si", 0.8333, 0.8333, 0.1108], ["Si", 0.6667, 1.0, 0.1108], ["Si", 0.8333, 0.3333, 0.1108], ["Si", 0.0, 0.6667, 0.1108], ["Si", 0.0, 0.1667, 0.1108], ["C", 0.1667, 0.6667, 0.1247], ["C", 0.3333, 0.0, 0.1247], ["C", 0.1667, 0.1667, 0.1247], ["C", 0.3333, 0.5, 0.1247], ["C", 0.5, 0.8333, 0.1247], ["C", 0.5, 0.3333, 0.1247], ["C", 0.6667, 0.6667, 0.1247], ["C", 0.8333, 0.0, 0.1247], ["C", 0.6667, 0.1667, 0.1247], ["C", 0.8333, 0.5, 0.1247], ["C", 0.0, 0.8333, 0.1247], ["C", 0.0, 0.3333, 0.1247], ["Si", 0.1667, 0.6667, 0.1662], ["Si", 0.3333, 0.0, 0.1662], ["Si", 0.1667, 0.1667, 0.1662], ["Si", 0.3333, 0.5, 0.1662], ["Si", 0.5, 0.8333, 0.1662], ["Si", 0.5, 0.3333, 0.1662], ["Si", 0.6667, 0.6667, 0.1662], ["Si", 0.8333, 0.0, 0.1662], ["Si", 0.6667, 0.1667, 0.1662], ["Si", 0.8333, 0.5, 0.1662], ["Si", 0.0, 0.8333, 0.1662], ["Si", 0.0, 0.3333, 0.1662], ["C", 1.0, 0.5, 0.1799], ["C", 0.1667, 0.8333, 0.1799], ["C", 0.0, 0.0, 0.1799], ["C", 0.1667, 0.3333, 0.1799], ["C", 0.3333, 0.6667, 0.1799], ["C", 0.3333, 0.1667, 0.1799], ["C", 0.5, 0.5, 0.1799], ["C", 0.6667, 0.8333, 0.1799], ["C", 0.5, 1.0, 0.1799], ["C", 0.6667, 0.3333, 0.1799], ["C", 0.8333, 0.6667, 0.1799], ["C", 0.8333, 0.1667, 0.1799], ["Si", 1.0, 0.5, 0.2216], ["Si", 0.1667, 0.8333, 0.2216], ["Si", 0.0, 0.0, 0.2216], ["Si", 0.1667, 0.3333, 0.2216], ["Si", 0.3333, 0.6667, 0.2216], ["Si", 0.3333, 0.1667, 0.2216], ["Si", 0.5, 0.5, 0.2216], ["Si", 0.6667, 0.8333, 0.2216], ["Si", 0.5, 1.0, 0.2216], ["Si", 0.6667, 0.3333, 0.2216], ["Si", 0.8333, 0.6667, 0.2216], ["Si", 0.8333, 0.1667, 0.2216], ["C", 0.1667, 0.6667, 0.2355], ["C", 0.3333, 0.0, 0.2355], ["C", 0.1667, 0.1667, 0.2355], ["C", 0.3333, 0.5, 0.2355], ["C", 0.5, 0.8333, 0.2355], ["C", 0.5, 0.3333, 0.2355], ["C", 0.6667, 0.6667, 0.2355], ["C", 0.8333, 0.0, 0.2355], ["C", 0.6667, 0.1667, 0.2355], ["C", 0.8333, 0.5, 0.2355], ["C", 0.0, 0.8333, 0.2355], ["C", 0.0, 0.3333, 0.2355], ["H", 0.1667, 0.6667, 0.259], ["H", 0.3333, 0.0, 0.259], ["H", 0.1667, 0.1667, 0.259], ["H", 0.3333, 0.5, 0.259], ["H", 0.5, 0.8333, 0.259], ["H", 0.5, 0.3333, 0.259], ["H", 0.6667, 0.6667, 0.259], ["H", 0.8333, 0.0, 0.259], ["H", 0.6667, 0.1667, 0.259], ["H", 0.8333, 0.5, 0.259], ["H", 0.0, 0.8333, 0.259], ["H", 0.0, 0.3333, 0.259], ["O", 0.6049, 0.8631, 0.8767], ["O", 0.9947, 0.4444, 0.7041], ["O", 0.6724, 0.2457, 0.7623], ["O", 0.674, 0.3463, 0.9629], ["O", 0.8435, 0.2858, 0.9119], ["Zr", 0.6015, 0.0989, 0.7233], ["O", 0.4782, 0.9775, 0.6397], ["O", 0.9774, 0.4921, 0.6393], ["O", 0.0349, 0.9585, 0.8565], ["O", 0.758, 0.0527, 0.7376], ["O", 0.4361, 0.5032, 0.7861], ["O", 0.6624, 0.8334, 0.64], ["Zr", 0.8619, 0.2385, 0.8292], ["Zr", 0.9018, 0.5658, 0.8172], ["O", 0.7222, 0.0104, 0.9214], ["La", 0.9531, 0.2982, 0.754], ["Zr", 0.1273, 0.1963, 0.87], ["O", 0.8853, 0.5355, 0.7483], ["O", 0.329, 0.3909, 0.8634], ["O", 0.4861, 0.2803, 0.8116], ["Zr", 0.2722, 0.0728, 0.7317], ["O", 0.8555, 0.5672, 0.9113], ["O", 0.1847, 0.2976, 0.7571], ["Zr", 0.0252, 0.6772, 0.9378], ["O", 0.2859, 0.7593, 0.8649], ["Zr", 0.6416, 0.648, 0.6688], ["Zr", 0.5078, 0.1241, 0.7921], ["O", 0.261, 0.1455, 0.8952], ["O", 0.6534, 0.6302, 0.7399], ["Zr", 0.1664, 0.0362, 0.9325], ["O", 0.3415, 0.3128, 0.6936], ["O", 0.6951, 0.7158, 0.9111], ["O", 0.6615, 0.8251, 0.9652], ["O", 0.4253, 0.0031, 0.7516], ["O", 0.35, 0.6736, 0.9627], ["Zr", 0.5988, 0.6691, 0.8085], ["O", 0.7247, 0.5578, 0.7978], ["O", 0.6123, 0.9698, 0.6899], ["O", 0.7036, 0.8341, 0.7827], ["O", 0.8233, 0.1604, 0.6383], ["O", 0.9948, 0.0079, 0.6407], ["O", 0.1482, 0.838, 0.6394], ["Zr", 0.2964, 0.5602, 0.8644], ["La", 0.3864, 0.493, 0.7317], ["O", 0.8292, 0.6844, 0.6399], ["O", 0.4111, 0.9018, 0.8047], ["La", 0.4845, 0.2526, 0.8649], ["O", 0.4223, 0.1018, 0.7006], ["O", 0.341, 0.0164, 0.8472], ["O", 0.0679, 0.413, 0.8569], ["O", 0.6644, 0.3345, 0.6402], ["O", 0.1562, 0.8553, 0.9642], ["O", 0.9643, 0.9528, 0.7524], ["Zr", 0.8538, 0.4521, 0.6746], ["O", 0.6377, 0.117, 0.8269], ["Zr", 0.933, 0.1596, 0.9323], ["Zr", 0.3089, 0.2826, 0.7906], ["Zr", 0.5039, 0.2767, 0.6731], ["O", 0.813, 0.8435, 0.6899], ["Zr", 0.9295, 0.459, 0.8835], ["O", 0.006, 0.0277, 0.9628], ["O", 0.9424, 0.4196, 0.8008], ["O", 0.8446, 0.6576, 0.9638], ["O", 0.8994, 0.1515, 0.7953], ["O", 0.2639, 0.067, 0.7804], ["O", 0.4506, 0.3055, 0.7485], ["O", 0.5867, 0.3323, 0.9111], ["O", 0.0365, 0.5218, 0.9643], ["Zr", 0.5711, 0.7935, 0.9262], ["Zr", 0.4228, 0.8057, 0.6689], ["O", 0.1119, 0.5826, 0.9105], ["Zr", 0.6657, 0.5122, 0.9347], ["Zr", 0.1608, 0.2019, 0.6692], ["Zr", 0.7748, 0.8666, 0.7387], ["O", 0.1152, 0.3149, 0.9087], ["O", 0.0681, 0.7714, 0.8063], ["Zr", 0.8074, 0.8904, 0.8763], ["O", 0.1472, 0.3308, 0.9646], ["O", 0.1628, 0.2018, 0.8237], ["Zr", 0.6325, 0.1636, 0.9278], ["O", 0.8951, 0.1036, 0.8579], ["O", 0.8305, 0.1859, 0.9666], ["O", 0.9888, 0.6494, 0.8579], ["O", 0.3179, 0.1595, 0.9625], ["O", 0.982, 0.1651, 0.6903], ["O", 0.5291, 0.0708, 0.8903], ["O", 0.2671, 0.7536, 0.6967], ["Zr", 0.2357, 0.8231, 0.7781], ["O", 0.7881, 0.386, 0.8492], ["O", 0.1226, 0.8526, 0.9088], ["Zr", 0.4796, 0.92, 0.8511], ["Zr", 0.0887, 0.648, 0.7217], ["O", 0.138, 0.016, 0.6935], ["Zr", 0.8025, 0.0235, 0.6695], ["Zr", 0.1522, 0.8595, 0.8638], ["O", 0.3315, 0.6617, 0.6375], ["Zr", 0.0114, 0.8438, 0.668], ["O", 0.9841, 0.0284, 0.9073], ["O", 0.5093, 0.5009, 0.6388], ["O", 0.1964, 0.6382, 0.7589], ["O", 0.3331, 0.181, 0.6408], ["O", 0.4914, 0.6685, 0.6905], ["O", 0.9512, 0.6623, 0.6906], ["La", 0.9689, 0.9722, 0.8041], ["O", 0.6539, 0.482, 0.6879], ["O", 0.3803, 0.6101, 0.9071], ["O", 0.5153, 0.0202, 0.9618], ["O", 0.6939, 0.2705, 0.6962], ["Zr", 0.2104, 0.5015, 0.936], ["O", 0.1503, 0.8543, 0.7397], ["O", 0.5144, 0.5093, 0.9626], ["Zr", 0.6832, 0.4682, 0.7556], ["O", 0.4485, 0.6822, 0.8344], ["O", 0.1653, 0.3318, 0.6381], ["O", 0.7649, 0.7736, 0.8394]]}, "structure_after_r2scan": {"lattice_angstrom": [[9.228, 5.328, 0.0], [-9.228, 5.328, 0.0], [0.0, 0.0, 45.447]], "sites_fractional": [["Si", 0.9976, 0.4981, 0.6026], ["Si", 0.1621, 0.8306, 0.6027], ["Si", 0.996, 0.9973, 0.603], ["Si", 0.1642, 0.332, 0.6029], ["Si", 0.3302, 0.6627, 0.6018], ["Si", 0.3323, 0.1658, 0.6042], ["Si", 0.4961, 0.4978, 0.6019], ["Si", 0.6615, 0.8307, 0.6029], ["Si", 0.493, 0.9938, 0.6045], ["Si", 0.6641, 0.332, 0.6048], ["Si", 0.8282, 0.6661, 0.6027], ["Si", 0.8297, 0.1662, 0.6037], ["C", 0.1638, 0.6651, 0.589], ["C", 0.3299, 0.9987, 0.59], ["C", 0.1644, 0.1637, 0.5899], ["C", 0.3298, 0.4965, 0.5885], ["C", 0.4974, 0.8316, 0.5889], ["C", 0.4982, 0.3309, 0.5898], ["C", 0.6632, 0.6658, 0.5888], ["C", 0.8302, 0.9988, 0.59], ["C", 0.662, 0.1642, 0.5907], ["C", 0.8297, 0.499, 0.59], ["C", 0.9958, 0.8317, 0.5891], ["C", 0.9969, 0.331, 0.5893], ["Si", 0.1661, 0.6664, 0.5476], ["Si", 0.3329, 0.0, 0.5481], ["Si", 0.1664, 0.1658, 0.548], ["Si", 0.3326, 0.4992, 0.5474], ["Si", 0.4998, 0.8333, 0.5477], ["Si", 0.4998, 0.3324, 0.548], ["Si", 0.6661, 0.6667, 0.5475], ["Si", 0.8327, 0.9998, 0.5479], ["Si", 0.6656, 0.1662, 0.5484], ["Si", 0.8322, 0.4996, 0.548], ["Si", 0.9992, 0.8331, 0.5476], ["Si", 0.9994, 0.3327, 0.5478], ["C", 0.1667, 0.5, 0.5339], ["C", 0.3333, 0.8333, 0.5339], ["C", 0.1667, 1.0, 0.5339], ["C", 0.3333, 0.3333, 0.5339], ["C", 0.5, 0.6667, 0.5339], ["C", 0.5, 0.1667, 0.5339], ["C", 0.6667, 0.5, 0.5339], ["C", 0.8333, 0.8333, 0.5339], ["C", 0.6667, 1.0, 0.5339], ["C", 0.8333, 0.3333, 0.5339], ["C", 0.0, 0.6667, 0.5339], ["C", 0.0, 0.1667, 0.5339], ["Si", 0.1667, 0.5, 0.4922], ["Si", 0.3333, 0.8333, 0.4922], ["Si", 0.1667, 1.0, 0.4922], ["Si", 0.3333, 0.3333, 0.4922], ["Si", 0.5, 0.6667, 0.4922], ["Si", 0.5, 0.1667, 0.4922], ["Si", 0.6667, 0.5, 0.4922], ["Si", 0.8333, 0.8333, 0.4922], ["Si", 0.6667, 1.0, 0.4922], ["Si", 0.8333, 0.3333, 0.4922], ["Si", 0.0, 0.6667, 0.4922], ["Si", 0.0, 0.1667, 0.4922], ["C", 0.1667, 0.6667, 0.4783], ["C", 0.3333, 0.0, 0.4783], ["C", 0.1667, 0.1667, 0.4783], ["C", 0.3333, 0.5, 0.4783], ["C", 0.5, 0.8333, 0.4783], ["C", 0.5, 0.3333, 0.4783], ["C", 0.6667, 0.6667, 0.4783], ["C", 0.8333, 0.0, 0.4783], ["C", 0.6667, 0.1667, 0.4783], ["C", 0.8333, 0.5, 0.4783], ["C", 0.0, 0.8333, 0.4783], ["C", 0.0, 0.3333, 0.4783], ["Si", 0.1667, 0.6667, 0.4368], ["Si", 0.3333, 0.0, 0.4368], ["Si", 0.1667, 0.1667, 0.4368], ["Si", 0.3333, 0.5, 0.4368], ["Si", 0.5, 0.8333, 0.4368], ["Si", 0.5, 0.3333, 0.4368], ["Si", 0.6667, 0.6667, 0.4368], ["Si", 0.8333, 0.0, 0.4368], ["Si", 0.6667, 0.1667, 0.4368], ["Si", 0.8333, 0.5, 0.4368], ["Si", 0.0, 0.8333, 0.4368], ["Si", 0.0, 0.3333, 0.4368], ["C", 1.0, 0.5, 0.4231], ["C", 0.1667, 0.8333, 0.4231], ["C", 0.0, 0.0, 0.4231], ["C", 0.1667, 0.3333, 0.4231], ["C", 0.3333, 0.6667, 0.4231], ["C", 0.3333, 0.1667, 0.4231], ["C", 0.5, 0.5, 0.4231], ["C", 0.6667, 0.8333, 0.4231], ["C", 0.5, 1.0, 0.4231], ["C", 0.6667, 0.3333, 0.4231], ["C", 0.8333, 0.6667, 0.4231], ["C", 0.8333, 0.1667, 0.4231], ["Si", 1.0, 0.5, 0.3814], ["Si", 0.1667, 0.8333, 0.3814], ["Si", 0.0, 0.0, 0.3814], ["Si", 0.1667, 0.3333, 0.3814], ["Si", 0.3333, 0.6667, 0.3814], ["Si", 0.3333, 0.1667, 0.3814], ["Si", 0.5, 0.5, 0.3814], ["Si", 0.6667, 0.8333, 0.3814], ["Si", 0.5, 1.0, 0.3814], ["Si", 0.6667, 0.3333, 0.3814], ["Si", 0.8333, 0.6667, 0.3814], ["Si", 0.8333, 0.1667, 0.3814], ["C", 0.1667, 0.6667, 0.3675], ["C", 0.3333, 0.0, 0.3675], ["C", 0.1667, 0.1667, 0.3675], ["C", 0.3333, 0.5, 0.3675], ["C", 0.5, 0.8333, 0.3675], ["C", 0.5, 0.3333, 0.3675], ["C", 0.6667, 0.6667, 0.3675], ["C", 0.8333, 0.0, 0.3675], ["C", 0.6667, 0.1667, 0.3675], ["C", 0.8333, 0.5, 0.3675], ["C", 0.0, 0.8333, 0.3675], ["C", 0.0, 0.3333, 0.3675], ["H", 0.1667, 0.6667, 0.344], ["H", 0.3333, 0.0, 0.344], ["H", 0.1667, 0.1667, 0.344], ["H", 0.3333, 0.5, 0.344], ["H", 0.5, 0.8333, 0.344], ["H", 0.5, 0.3333, 0.344], ["H", 0.6667, 0.6667, 0.344], ["H", 0.8333, 0.0, 0.344], ["H", 0.6667, 0.1667, 0.344], ["H", 0.8333, 0.5, 0.344], ["H", 0.0, 0.8333, 0.344], ["H", 0.0, 0.3333, 0.344], ["Si", 0.0078, 0.5013, 0.001], ["Si", 0.1698, 0.8393, 0.0007], ["Si", 0.0023, 0.0048, 0.9997], ["Si", 0.1653, 0.3312, 0.0009], ["Si", 0.3399, 0.6706, 0.9993], ["Si", 0.3348, 0.1672, 0.9989], ["Si", 0.5046, 0.5008, 0.9985], ["Si", 0.6689, 0.8324, 0.0003], ["Si", 0.5053, 0.0037, 0.9981], ["Si", 0.6712, 0.3347, 0.9996], ["Si", 0.8383, 0.6661, 0.0002], ["Si", 0.8329, 0.1692, 0.0013], ["C", 0.1725, 0.6717, 0.0135], ["C", 0.3379, 0.0027, 0.013], ["C", 0.1695, 0.1677, 0.014], ["C", 0.3362, 0.5006, 0.0125], ["C", 0.5034, 0.8364, 0.0132], ["C", 0.5024, 0.334, 0.0126], ["C", 0.6705, 0.6659, 0.0135], ["C", 0.835, 0.0015, 0.0135], ["C", 0.6671, 0.1682, 0.0141], ["C", 0.8386, 0.5005, 0.0138], ["C", 0.0012, 0.8364, 0.0134], ["C", 0.0017, 0.3339, 0.0148], ["Si", 0.1681, 0.6679, 0.0553], ["Si", 0.3346, 0.0005, 0.0549], ["Si", 0.1672, 0.1667, 0.0554], ["Si", 0.3341, 0.5, 0.0549], ["Si", 0.5002, 0.8341, 0.055], ["Si", 0.5001, 0.3332, 0.0547], ["Si", 0.6672, 0.666, 0.0551], ["Si", 0.8336, 0.0001, 0.0552], ["Si", 0.6661, 0.1667, 0.0554], ["Si", 0.834, 0.4997, 0.0553], ["Si", 0.9997, 0.8339, 0.0553], ["Si", 1.0, 0.3334, 0.0559], ["C", 0.1667, 0.5, 0.0691], ["C", 0.3333, 0.8333, 0.0691], ["C", 0.1667, 1.0, 0.0691], ["C", 0.3333, 0.3333, 0.0691], ["C", 0.5, 0.6667, 0.0691], ["C", 0.5, 0.1667, 0.0691], ["C", 0.6667, 0.5, 0.0691], ["C", 0.8333, 0.8333, 0.0691], ["C", 0.6667, 1.0, 0.0691], ["C", 0.8333, 0.3333, 0.0691], ["C", 0.0, 0.6667, 0.0691], ["C", 0.0, 0.1667, 0.0691], ["Si", 0.1667, 0.5, 0.1108], ["Si", 0.3333, 0.8333, 0.1108], ["Si", 0.1667, 1.0, 0.1108], ["Si", 0.3333, 0.3333, 0.1108], ["Si", 0.5, 0.6667, 0.1108], ["Si", 0.5, 0.1667, 0.1108], ["Si", 0.6667, 0.5, 0.1108], ["Si", 0.8333, 0.8333, 0.1108], ["Si", 0.6667, 1.0, 0.1108], ["Si", 0.8333, 0.3333, 0.1108], ["Si", 0.0, 0.6667, 0.1108], ["Si", 0.0, 0.1667, 0.1108], ["C", 0.1667, 0.6667, 0.1247], ["C", 0.3333, 0.0, 0.1247], ["C", 0.1667, 0.1667, 0.1247], ["C", 0.3333, 0.5, 0.1247], ["C", 0.5, 0.8333, 0.1247], ["C", 0.5, 0.3333, 0.1247], ["C", 0.6667, 0.6667, 0.1247], ["C", 0.8333, 0.0, 0.1247], ["C", 0.6667, 0.1667, 0.1247], ["C", 0.8333, 0.5, 0.1247], ["C", 0.0, 0.8333, 0.1247], ["C", 0.0, 0.3333, 0.1247], ["Si", 0.1667, 0.6667, 0.1662], ["Si", 0.3333, 0.0, 0.1662], ["Si", 0.1667, 0.1667, 0.1662], ["Si", 0.3333, 0.5, 0.1662], ["Si", 0.5, 0.8333, 0.1662], ["Si", 0.5, 0.3333, 0.1662], ["Si", 0.6667, 0.6667, 0.1662], ["Si", 0.8333, 0.0, 0.1662], ["Si", 0.6667, 0.1667, 0.1662], ["Si", 0.8333, 0.5, 0.1662], ["Si", 0.0, 0.8333, 0.1662], ["Si", 0.0, 0.3333, 0.1662], ["C", 1.0, 0.5, 0.1799], ["C", 0.1667, 0.8333, 0.1799], ["C", 0.0, 0.0, 0.1799], ["C", 0.1667, 0.3333, 0.1799], ["C", 0.3333, 0.6667, 0.1799], ["C", 0.3333, 0.1667, 0.1799], ["C", 0.5, 0.5, 0.1799], ["C", 0.6667, 0.8333, 0.1799], ["C", 0.5, 1.0, 0.1799], ["C", 0.6667, 0.3333, 0.1799], ["C", 0.8333, 0.6667, 0.1799], ["C", 0.8333, 0.1667, 0.1799], ["Si", 1.0, 0.5, 0.2216], ["Si", 0.1667, 0.8333, 0.2216], ["Si", 0.0, 0.0, 0.2216], ["Si", 0.1667, 0.3333, 0.2216], ["Si", 0.3333, 0.6667, 0.2216], ["Si", 0.3333, 0.1667, 0.2216], ["Si", 0.5, 0.5, 0.2216], ["Si", 0.6667, 0.8333, 0.2216], ["Si", 0.5, 1.0, 0.2216], ["Si", 0.6667, 0.3333, 0.2216], ["Si", 0.8333, 0.6667, 0.2216], ["Si", 0.8333, 0.1667, 0.2216], ["C", 0.1667, 0.6667, 0.2355], ["C", 0.3333, 0.0, 0.2355], ["C", 0.1667, 0.1667, 0.2355], ["C", 0.3333, 0.5, 0.2355], ["C", 0.5, 0.8333, 0.2355], ["C", 0.5, 0.3333, 0.2355], ["C", 0.6667, 0.6667, 0.2355], ["C", 0.8333, 0.0, 0.2355], ["C", 0.6667, 0.1667, 0.2355], ["C", 0.8333, 0.5, 0.2355], ["C", 0.0, 0.8333, 0.2355], ["C", 0.0, 0.3333, 0.2355], ["H", 0.1667, 0.6667, 0.259], ["H", 0.3333, 0.0, 0.259], ["H", 0.1667, 0.1667, 0.259], ["H", 0.3333, 0.5, 0.259], ["H", 0.5, 0.8333, 0.259], ["H", 0.5, 0.3333, 0.259], ["H", 0.6667, 0.6667, 0.259], ["H", 0.8333, 0.0, 0.259], ["H", 0.6667, 0.1667, 0.259], ["H", 0.8333, 0.5, 0.259], ["H", 0.0, 0.8333, 0.259], ["H", 0.0, 0.3333, 0.259], ["O", 0.6198, 0.8478, 0.8772], ["O", 0.0096, 0.4217, 0.7059], ["O", 0.6929, 0.2288, 0.7618], ["O", 0.679, 0.3412, 0.9633], ["O", 0.8577, 0.2768, 0.9117], ["Zr", 0.6032, 0.0857, 0.7244], ["O", 0.4756, 0.9745, 0.6401], ["O", 0.9902, 0.4899, 0.6382], ["O", 0.0471, 0.9381, 0.8576], ["O", 0.7726, 0.0366, 0.7349], ["O", 0.4459, 0.4855, 0.7865], ["O", 0.661, 0.8295, 0.6399], ["Zr", 0.8865, 0.2269, 0.8291], ["Zr", 0.9258, 0.5509, 0.8146], ["O", 0.7368, 0.0015, 0.9214], ["La", 0.9696, 0.2639, 0.7529], ["Zr", 0.1422, 0.1806, 0.8708], ["O", 0.9074, 0.531, 0.7514], ["O", 0.345, 0.3739, 0.8639], ["O", 0.508, 0.2583, 0.8114], ["Zr", 0.2362, 0.0657, 0.7317], ["O", 0.8645, 0.5551, 0.9107], ["O", 0.2055, 0.2407, 0.7544], ["Zr", 0.0306, 0.6652, 0.9381], ["O", 0.3027, 0.743, 0.866], ["Zr", 0.632, 0.6349, 0.6682], ["Zr", 0.5348, 0.1007, 0.7927], ["O", 0.2733, 0.1311, 0.8962], ["O", 0.6748, 0.6224, 0.7413], ["Zr", 0.1736, 0.0237, 0.9336], ["O", 0.3142, 0.2618, 0.6973], ["O", 0.7091, 0.7056, 0.9114], ["O", 0.6608, 0.8173, 0.9651], ["O", 0.4651, 0.962, 0.7551], ["O", 0.3463, 0.6661, 0.9628], ["Zr", 0.615, 0.6561, 0.8081], ["O", 0.7406, 0.5436, 0.7992], ["O", 0.6113, 0.9653, 0.6892], ["O", 0.7269, 0.8232, 0.7823], ["O", 0.8267, 0.1615, 0.6401], ["O", 0.9918, 0.9935, 0.6405], ["O", 0.1443, 0.8263, 0.6385], ["Zr", 0.3116, 0.5434, 0.8641], ["La", 0.413, 0.4734, 0.7296], ["O", 0.8223, 0.6785, 0.6394], ["O", 0.4193, 0.8848, 0.8082], ["La", 0.4946, 0.2388, 0.8659], ["O", 0.4183, 0.0875, 0.7062], ["O", 0.3542, 0.0016, 0.8499], ["O", 0.0837, 0.3977, 0.8566], ["O", 0.6656, 0.333, 0.6416], ["O", 0.1585, 0.8475, 0.9643], ["O", 0.9921, 0.9521, 0.7502], ["Zr", 0.8768, 0.4133, 0.674], ["O", 0.6612, 0.0956, 0.8271], ["Zr", 0.9453, 0.151, 0.9328], ["Zr", 0.3378, 0.2651, 0.7912], ["Zr", 0.5004, 0.2551, 0.6759], ["O", 0.8105, 0.8263, 0.69], ["Zr", 0.9406, 0.4467, 0.8832], ["O", 0.0102, 0.0207, 0.963], ["O", 0.9666, 0.4012, 0.7995], ["O", 0.8494, 0.651, 0.9636], ["O", 0.9226, 0.1329, 0.7953], ["O", 0.2952, 0.052, 0.7778], ["O", 0.4841, 0.31, 0.7493], ["O", 0.6026, 0.3227, 0.911], ["O", 0.036, 0.5125, 0.9648], ["Zr", 0.5832, 0.7832, 0.9251], ["Zr", 0.4165, 0.7995, 0.669], ["O", 0.1206, 0.5713, 0.9109], ["Zr", 0.6731, 0.5014, 0.935], ["Zr", 0.1542, 0.1779, 0.6672], ["Zr", 0.7938, 0.8566, 0.7386], ["O", 0.1285, 0.3029, 0.9086], ["O", 0.0851, 0.7591, 0.8043], ["Zr", 0.8238, 0.8766, 0.8765], ["O", 0.1463, 0.3224, 0.9648], ["O", 0.1875, 0.1803, 0.8239], ["Zr", 0.6476, 0.156, 0.9292], ["O", 0.915, 0.0891, 0.8575], ["O", 0.8289, 0.1774, 0.9656], ["O", 0.006, 0.6327, 0.8559], ["O", 0.3204, 0.1554, 0.9629], ["O", 0.9811, 0.1502, 0.6895], ["O", 0.5454, 0.0587, 0.8914], ["O", 0.2461, 0.7411, 0.6924], ["Zr", 0.2605, 0.8163, 0.7765], ["O", 0.8085, 0.3686, 0.8476], ["O", 0.1332, 0.8394, 0.9092], ["Zr", 0.4953, 0.9109, 0.8531], ["Zr", 0.0923, 0.6329, 0.723], ["O", 0.1223, 0.986, 0.692], ["Zr", 0.799, 0.0077, 0.6697], ["Zr", 0.1664, 0.84, 0.865], ["O", 0.3319, 0.6589, 0.6372], ["Zr", 0.0024, 0.8093, 0.6678], ["O", 0.9974, 0.0181, 0.9076], ["O", 0.503, 0.5023, 0.6376], ["O", 0.2169, 0.6297, 0.7565], ["O", 0.3358, 0.1741, 0.6412], ["O", 0.4879, 0.6641, 0.691], ["O", 0.934, 0.6176, 0.6894], ["La", 0.9881, 0.9521, 0.8052], ["O", 0.5893, 0.4587, 0.6916], ["O", 0.3922, 0.5955, 0.9074], ["O", 0.5175, 0.0163, 0.9619], ["O", 0.6914, 0.2681, 0.6967], ["Zr", 0.2208, 0.4928, 0.936], ["O", 0.1645, 0.8434, 0.7391], ["O", 0.5193, 0.5029, 0.9621], ["Zr", 0.7, 0.458, 0.757], ["O", 0.4643, 0.6614, 0.8345], ["O", 0.1646, 0.3224, 0.6386], ["O", 0.7789, 0.7632, 0.839]]}, "definitions": "The barrier for holes is the channel's valence edge less the insulator's, and that for electrons is the insulator's conduction edge less the channel's. By our own rule, the glass's valence edge passes over one filled level for every 20 anions, which in oxides usually puts it 0.2 to 0.7 eV under the highest, and with nitrogen can put it further. Its conduction edge passes over up to as many empty levels that are spread over fewer than ten atoms.", "run_times": ["r²SCAN and HSE06 on the channel's crystal (8 atoms): 8 s on 16 vCPUs (Intel Xeon).", "melt, quench and vibrations of the glass with PET-MAD, 6 runs (103 atoms): 1,222 to 3,414 s each on 4 vCPUs (AMD EPYC, Intel Xeon).", "r²SCAN relaxation of the glass in the DFT code, 6 runs (103 atoms): 112 to 885 s each on 16 vCPUs (AMD EPYC, Intel Xeon).", "levels of the glass in the DFT code, once with HSE06 and twice with dielectric-dependent PBE0, 6 runs (103 atoms): 249 to 346 s each on 16 vCPUs (AMD EPYC, Intel Xeon).", "melt and quench of the insulator on the channel with PET-MAD, 10 runs (283 atoms): 1,343 to 1,985 s each on 16 vCPUs (AMD EPYC).", "r²SCAN relaxation of the stack in the DFT code, 10 runs (379 atoms): 257 to 617 s each on 16 vCPUs (Intel Xeon)."]}